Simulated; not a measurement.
{"formula": "Cu3Ti2Nb2O12", "space_group": "C2/m", "property": "magnetic ground state among collinear orders", "method": {"name": "r²SCAN+U (U = 3 eV on Cu and 1.4 eV on Ti)", "program": "dft", "known_error": "It can choose the wrong order, or give one to a crystal that really has none, and on three antiferromagnets of divalent Cu in our tests, r²SCAN with a U made the strongest coupling 1.3 to 1.9 times the measured one. Its competing phases and elements may have used any of our builds. Put on one zero, their energies agreed within 0.13 meV per atom in nine of ten, but about one magnetic run in fifty ended in another state."}, "notes": ["The moments are spins alone, and a site's is that within a sphere whose radius is about 0.4 of its atom's shortest bond.", "A label such as Cu1 counts that element's sites, in the structure's order.", "In our tests on ten oxides and oxychlorides of divalent Cu, the gap in r²SCAN with a U missed measured ones by 0.4 eV on average, and was from 1.0 too narrow to 0.4 too wide."], "caution": "Some of these results are doubtful; see the notes after them.", "values": {"magnetic_order": "antiferromagnetic", "kind_of_order_is_decided_in_this_method": true, "net_moment_μB_per_formula_unit": 0.0, "site_moments_μB": {"Cu1": [0.69, -0.69], "Cu2": [0.69, -0.69], "Cu3": [0.69, -0.69], "O1": [0.06, -0.06], "O2": [0.05, -0.05], "O3": [0.06, -0.06], "O4": [0.06, -0.06]}, "list_of_orders": [{"order": "the ground state's order (spins opposed in all of the Cu1–Cu3 pairs at 3.72 Å, all of the Cu2–Cu3 pairs at 3.72 Å and all of the Cu1–Cu2 pairs at 3.73 Å)", "energy_meV_per_magnetic_atom": -5.3}, {"order": "spins opposed in all of the Cu1–Cu3 pairs at 3.72 Å, none of the Cu2–Cu3 pairs at 3.72 Å and none of the Cu1–Cu2 pairs at 3.73 Å", "energy_meV_per_magnetic_atom": -4.3}, {"order": "spins opposed in none of the Cu1–Cu3 pairs at 3.72 Å, none of the Cu2–Cu3 pairs at 3.72 Å and all of the Cu1–Cu2 pairs at 3.73 Å", "energy_meV_per_magnetic_atom": -4.3}, {"order": "parallel spins", "energy_meV_per_magnetic_atom": 0}]}, "structure": {"cell": {"a": 10.475, "b": 7.45, "c": 7.443, "beta": 134.69}, "sites": [["Cu", "2a", 0, 0, 0], ["Cu", "2b", 0, 0.5, 0], ["Cu", "2c", 0, 0, 0.5], ["Ti", "4e", 0.25, 0.25, 0], ["Nb", "4f", 0.25, 0.25, 0.5], ["O", "4i", 0.3148, 0, 0.0028], ["O", "4i", 0.3195, 0, 0.6303], ["O", "8j", 0.0002, 0.1886, 0.6831], ["O", "8j", 0.1887, 0.183, 0.1883]], "relaxed_in": "r²SCAN+U (U = 3 eV on Cu and 1.4 eV on Ti)", "starting_structure": "a calculated one from the Materials Project"}, "ground_state": {"method": "r²SCAN+U", "program": "dft", "energy_above_hull_meV_per_atom": 25}, "notes_on_the_results": {"notes": ["By their coarse meshes of k-points, the list's energies can be several meV off.", "Spins are opposed in all of the Cu1–Cu3 pairs at 3.72 Å and in all of the Cu2–Cu3 pairs at 3.72 Å. The spins form alternating (011) layers, 2.2 Å apart.", "This is the lowest state found from 17 collinear starts. The list's distances and energies, per Cu, are from rougher runs with fewer k-points, on the structure relaxed from parallel spins. With the full k-points, and relaxed only where that promised a gain, this state lies 5.3 meV per Cu below parallel spins. Relaxing this order promised next to no gain, so its structure is the one to which the parallel start relaxed. The list leaves out further states, from −4.3 up.", "The electrons with a U may settle in several states, and this is the lowest that a search found in this cell."]}}